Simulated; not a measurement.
{"material": "amorphous SiO₂/largely crystalline HfO₂ with an oxide layer of 75% Ba and 25% Eu", "family": "dipole layers between amorphous silica and largely crystalline hafnia", "design": {"dopant": "Eu", "codopant": "Ba", "share": 75}, "added_cations_1e14_per_cm2": {"Ba": 5.44, "Eu": 1.81}, "method": "Learned potentials made this structure. NEP89 quenched the two films, and PET-MAD relaxed them, and then, with every mass set to 25 u, melted the middle of the stack at 5000 K, held it at 3200 K for 4.5 ps, cooled it to 1400 K in 9 ps and then to 100 K, and relaxed it. r²SCAN in VASP at 420 eV (PAW, Γ point, dipole correction) then relaxed it for up to 12 steps, towards 0.12 eV/Å. Atoms tagged 0 stayed where the potentials put them, and those tagged 2 moved as one body. A threshold shift is the vacuum step of a blank, which is the same stack with a layer of HfO₂, less this stack's. The learned potential is poor for open 4f shells, so it melted Y in place of Eu, and only the DFT relaxation tells the two apart. There Eu is trivalent, with its 4f electrons held in the core, so their levels are left out of the gap. Our DFT code has no PAW file of Eu, Gd or Yb with 4f in the core, so VASP calculated these cells. The undoped ones are our DFT code's.", "check_against_measurements": "This method missed its check: for six elements, differences between mean shifts were 0.32 V off, where 0.25 was allowed and predicting no change gives 0.44. That supports a large change's direction, and not its size. The other quantities are unchecked. No measured shift was compared for Ba. No measured shift was compared for Eu.", "limits": "There is no silicon channel, gate metal or fixed charge, and the layer was put at the interface by hand. The potentials have no explicit long-range electrostatics. PET-MAD's energies favour large dipoles more than r²SCAN's do, so it probably exaggerates differences between layers. The slab's free faces can set its gap. The melt's height is fixed by an assumed volume for each oxide, which the added thickness mostly repeats.", "note": "This is one small glass. Its step scatters from glass to glass by 0.6 to 1.2 V, depending on the layer, so only the mean of many is a prediction. A state's shares are of its weight inside VASP's PAW spheres, and another division would give other shares.", "zero_of_the_shifts": "The blank only adds HfO₂ to HfO₂, which should shift nothing, yet its vacuum step lies 0.26 ± 0.05 V from that of the stack with no layer, for an unknown cause. So the zero of these shifts is unsure by about that much, and those from the blank were mostly more negative than the measured ones.", "threshold_shift_of_all_cells_V": {"mean": -1.198, "standard_error": 0.086, "cells": 127, "mean_from_the_stack_with_no_layer": -0.934}, "r2SCAN": {"vacuum_step_hafnia_less_silica_eV": 0.917, "slab_gap_eV": 3.222, "highest_filled_state_shares": {"O": 0.91, "Si": 0.0, "Hf": 0.08, "Ba": 0.0, "Eu": 0.01}, "lowest_empty_state_shares": {"O": 0.58, "Si": 0.39, "Hf": 0.0, "Ba": 0.03, "Eu": 0.0}, "threshold_shift_V": -2.378, "largest_force_left_eV_per_angstrom": 0.075, "dopants": {"Ba": {"effective_coordination_number": 5.75, "oxygen_bond_angstrom": 2.721, "share_of_its_oxygens_on_Si": 0.72, "share_of_its_oxygens_on_Hf": 0.28}, "Eu": {"effective_coordination_number": 5.76, "oxygen_bond_angstrom": 2.325, "share_of_its_oxygens_on_Si": 0.0, "share_of_its_oxygens_on_Hf": 0.9}}, "Si_O_Si_bridges": 43, "oxygens_on_one_Si": 10, "O_O_bonds": 0}, "structure_from_the_learned_potentials": {"cell_angstrom": [10.5, 10.5, 30.0], "elements": "O Si O O O O O O O O O O O Si Si Si O O Si Si O O O O Si Si O Si Si O Si O Si O O O O Si O Si Si O O O Si O O O O O Si O O O O O O O Si O Si O Si O O Si Si Si Si O O O Hf O O Hf Hf O O O O O O O O O O O O Hf O O O Hf O Hf O O O O O O Hf O Hf O O Hf Hf Hf O O Hf O O O Hf Hf O O O O Hf O Hf Hf O Hf O Hf O Hf O O Hf Hf O O O Hf O O O Hf O O O Ba Eu Ba O Ba O Ba O Eu O O Ba O Ba", "tags": "01100111000100001100110111110001100100111000001010010110000111100011001111121122222111212221111211212221112211212222112211212122112221122211121211111111111111111", "positions_angstrom": [[9.02, 7.674, 6.293], [7.471, 6.743, 11.667], [4.265, 0.158, 12.486], [6.569, 7.898, 8.903], [5.704, 0.952, 7.944], [6.53, 6.843, 15.163], [1.334, 8.802, 13.346], [2.521, 2.033, 9.199], [7.184, 9.766, 6.355], [5.627, 4.313, 5.727], [6.888, 3.154, 7.611], [8.796, 2.274, 11.848], [9.786, 10.264, 6.252], [10.114, 6.482, 6.631], [3.222, 9.884, 6.573], [6.782, 3.162, 5.983], [1.053, 7.063, 11.043], [4.567, 7.42, 13.314], [4.653, 4.762, 6.992], [9.652, 3.538, 6.267], [6.154, 6.208, 10.811], [10.324, 4.244, 12.892], [3.261, 10.345, 8.125], [6.018, 2.59, 9.932], [9.348, 5.426, 13.537], [2.217, 6.349, 10.115], [2.258, 10.446, 10.714], [1.064, 7.361, 12.707], [9.175, 4.836, 8.889], [6.327, 1.685, 5.493], [5.993, 0.391, 6.42], [7.575, 9.949, 10.603], [2.881, 0.836, 12.007], [0.166, 2.249, 6.126], [3.303, 5.57, 6.568], [2.198, 6.295, 13.234], [5.41, 5.811, 7.958], [2.508, 6.942, 6.985], [1.808, 1.025, 13.177], [3.736, 6.244, 12.597], [7.814, 8.69, 9.677], [2.224, 7.022, 8.577], [3.272, 8.268, 6.492], [9.987, 6.098, 8.223], [8.67, 9.215, 6.783], [1.891, 0.118, 5.952], [8.477, 7.508, 10.625], [4.352, 3.371, 7.829], [6.115, 1.358, 13.928], [10.084, 5.055, 5.82], [0.534, 0.724, 6.655], [9.624, 4.316, 10.317], [1.067, 7.062, 6.273], [3.239, 2.437, 11.562], [8.087, 5.446, 12.438], [8.748, 9.251, 8.405], [8.274, 3.358, 5.411], [9.363, 3.619, 7.85], [5.638, 2.512, 8.418], [2.172, 4.66, 10.037], [5.003, 0.202, 14.004], [4.237, 4.786, 12.914], [9.95, 3.34, 11.591], [4.597, 10.316, 5.853], [0.81, 0.624, 8.284], [6.348, 6.304, 9.158], [2.23, 3.061, 10.399], [5.98, 7.767, 14.032], [2.168, 0.381, 9.174], [7.698, 5.417, 9.153], [7.097, 7.839, 12.777], [3.558, 6.624, 10.982], [1.727, 4.702, 20.419], [10.199, 10.18, 15.454], [7.426, 8.56, 20.801], [1.898, 0.763, 24.156], [0.954, 7.666, 19.356], [3.575, 3.866, 20.998], [3.647, 7.162, 24.588], [3.647, 9.969, 24.528], [7.146, 9.971, 24.536], [7.149, 1.912, 24.586], [3.648, 4.72, 24.534], [1.119, 6.906, 17.562], [10.433, 3.6, 20.886], [5.113, 5.574, 18.872], [8.888, 4.766, 22.58], [8.616, 4.221, 18.895], [8.896, 7.488, 22.772], [8.897, 0.766, 24.158], [5.396, 10.014, 22.575], [2.011, 9.485, 16.702], [5.223, 9.277, 19.467], [6.138, 7.44, 19.25], [1.673, 1.046, 18.669], [1.898, 6.014, 24.16], [6.852, 6.012, 20.605], [7.346, 3.465, 20.981], [8.886, 10.015, 22.574], [7.572, 7.183, 18.045], [7.145, 4.722, 24.542], [5.396, 4.766, 22.579], [5.399, 0.764, 24.16], [1.529, 1.573, 16.036], [5.469, 4.328, 20.377], [10.236, 0.947, 20.56], [3.647, 1.91, 24.586], [0.148, 3.35, 23.06], [0.228, 0.482, 17.338], [1.72, 0.257, 20.517], [1.895, 4.762, 22.578], [4.484, 7.665, 17.55], [3.649, 8.6, 23.057], [1.898, 2.235, 22.769], [5.398, 7.487, 22.775], [1.895, 10.01, 22.573], [3.637, 9.366, 17.912], [8.939, 2.366, 19.772], [0.145, 9.97, 24.526], [0.148, 7.162, 24.586], [10.465, 6.18, 20.302], [0.208, 8.887, 20.983], [0.148, 8.599, 23.056], [5.937, 9.376, 14.331], [7.148, 3.355, 23.063], [8.918, 9.778, 20.345], [7.149, 7.164, 24.589], [3.648, 3.351, 23.06], [5.376, 2.735, 19.183], [5.355, 0.781, 19.829], [0.149, 1.911, 24.585], [8.896, 6.016, 24.163], [5.4, 2.238, 22.774], [2.424, 9.117, 19.54], [8.693, 5.267, 20.538], [5.399, 6.015, 24.164], [8.898, 2.239, 22.772], [0.146, 4.72, 24.531], [3.588, 0.906, 20.731], [1.714, 10.292, 14.85], [2.13, 4.012, 18.651], [1.898, 7.484, 22.771], [7.54, 0.824, 20.011], [7.147, 8.604, 23.06], [3.643, 4.132, 16.349], [10.119, 6.86, 13.311], [2.517, 6.442, 19.853], [6.109, 3.317, 12.295], [3.146, 5.83, 17.667], [2.267, 3.589, 14.265], [9.346, 1.707, 17.952], [6.869, 4.864, 16.73], [8.992, 5.188, 15.037], [8.304, 10.435, 13.267], [9.986, 9.323, 18.537], [3.152, 2.396, 17.594], [3.772, 0.204, 15.03], [4.535, 0.658, 17.937], [8.443, 1.414, 9.414], [0.786, 2.62, 11.026], [9.438, 7.6, 16.32]]}, "structure_after_r2SCAN": {"cell_angstrom": [10.5, 10.5, 30.0], "elements": "O Si O O O O O O O O O O O Si Si Si O O Si Si O O O O Si Si O Si Si O Si O Si O O O O Si O Si Si O O O Si O O O O O Si O O O O O O O Si O Si O Si O O Si Si Si Si O O O Hf O O Hf Hf O O O O O O O O O O O O Hf O O O Hf O Hf O O O O O O Hf O Hf O O Hf Hf Hf O O Hf O O O Hf Hf O O O O Hf O Hf Hf O Hf O Hf O Hf O O Hf Hf O O O Hf O O O Hf O O O Ba Eu Ba O Ba O Ba O Eu O O Ba O Ba", "tags": "01100111000100001100110111110001100100111000001010010110000111100011001111121122222111212221111211212221112211212222112211212122112221122211121211111111111111111", "positions_angstrom": [[9.02, 7.674, 6.293], [7.373, 6.764, 11.68], [4.182, 0.141, 12.479], [6.569, 7.898, 8.903], [5.704, 0.952, 7.944], [6.411, 6.882, 15.154], [1.189, 8.771, 13.242], [2.515, 2.03, 9.194], [7.184, 9.766, 6.355], [5.627, 4.313, 5.727], [6.888, 3.154, 7.611], [8.731, 2.255, 11.808], [9.786, 10.264, 6.252], [10.114, 6.482, 6.631], [3.222, 9.884, 6.573], [6.782, 3.162, 5.983], [0.948, 6.997, 11.002], [4.412, 7.411, 13.342], [4.653, 4.762, 6.992], [9.652, 3.538, 6.267], [6.09, 6.205, 10.786], [10.222, 4.203, 12.894], [3.261, 10.345, 8.125], [6.012, 2.587, 9.931], [9.215, 5.371, 13.524], [2.158, 6.328, 10.111], [2.224, 10.407, 10.687], [0.929, 7.311, 12.671], [9.175, 4.836, 8.889], [6.327, 1.685, 5.493], [5.993, 0.391, 6.42], [7.533, 9.981, 10.58], [2.789, 0.795, 12.002], [0.166, 2.249, 6.126], [3.303, 5.57, 6.568], [2.063, 6.243, 13.2], [5.41, 5.811, 7.958], [2.508, 6.942, 6.985], [1.642, 0.965, 13.09], [3.614, 6.218, 12.615], [7.788, 8.706, 9.685], [2.224, 7.022, 8.577], [3.272, 8.268, 6.492], [9.987, 6.098, 8.223], [8.67, 9.215, 6.783], [1.891, 0.118, 5.952], [8.408, 7.529, 10.662], [4.352, 3.371, 7.829], [5.974, 1.396, 13.964], [10.084, 5.055, 5.82], [0.534, 0.724, 6.655], [9.602, 4.316, 10.317], [1.067, 7.062, 6.273], [3.165, 2.401, 11.568], [7.976, 5.438, 12.406], [8.748, 9.251, 8.405], [8.274, 3.358, 5.411], [9.363, 3.619, 7.85], [5.638, 2.512, 8.418], [2.135, 4.639, 10.003], [4.841, 0.254, 14.03], [4.149, 4.767, 12.915], [9.896, 3.317, 11.578], [4.597, 10.316, 5.853], [0.81, 0.624, 8.284], [6.348, 6.304, 9.158], [2.187, 3.048, 10.398], [5.822, 7.8, 14.036], [2.168, 0.381, 9.174], [7.698, 5.417, 9.153], [6.939, 7.859, 12.771], [3.476, 6.611, 10.999], [1.259, 4.541, 20.226], [9.942, 10.072, 15.305], [6.99, 8.402, 20.626], [1.424, 0.585, 23.949], [0.515, 7.498, 19.207], [3.102, 3.704, 20.804], [3.173, 6.984, 24.38], [3.173, 9.791, 24.321], [6.672, 9.793, 24.329], [6.675, 1.734, 24.379], [3.174, 4.541, 24.326], [0.725, 6.828, 17.389], [9.954, 3.436, 20.672], [4.727, 5.383, 18.728], [8.414, 4.588, 22.373], [8.114, 4.04, 18.716], [8.422, 7.309, 22.565], [8.423, 0.587, 23.951], [4.922, 9.836, 22.367], [1.823, 9.368, 16.541], [4.704, 9.034, 19.538], [5.735, 7.257, 19.189], [1.288, 0.868, 18.512], [1.424, 5.836, 23.953], [6.395, 5.825, 20.517], [6.892, 3.28, 20.785], [8.413, 9.837, 22.367], [7.24, 6.979, 18.069], [6.672, 4.544, 24.334], [4.923, 4.588, 22.372], [4.925, 0.586, 23.953], [1.172, 1.467, 15.91], [5.01, 4.139, 20.23], [9.788, 0.775, 20.372], [3.173, 1.732, 24.379], [-0.326, 3.172, 22.853], [-0.158, 0.375, 17.212], [1.274, 0.103, 20.366], [1.421, 4.583, 22.371], [4.197, 7.522, 17.474], [3.176, 8.422, 22.85], [1.424, 2.057, 22.561], [4.924, 7.309, 22.568], [1.421, 9.832, 22.366], [3.293, 9.166, 17.917], [8.481, 2.206, 19.61], [-0.329, 9.791, 24.319], [-0.326, 6.984, 24.379], [10.015, 5.98, 20.06], [-0.287, 8.679, 20.793], [-0.326, 8.421, 22.849], [5.737, 9.401, 14.359], [6.674, 3.177, 22.856], [8.486, 9.614, 20.164], [6.675, 6.985, 24.381], [3.174, 3.173, 22.853], [4.889, 2.504, 19.098], [4.952, 0.544, 19.819], [-0.325, 1.732, 24.378], [8.422, 5.838, 23.956], [4.926, 2.059, 22.567], [1.954, 8.947, 19.443], [8.235, 5.108, 20.348], [4.925, 5.837, 23.957], [8.424, 2.061, 22.565], [-0.328, 4.542, 24.324], [3.119, 0.768, 20.559], [1.494, 10.254, 14.806], [1.702, 3.867, 18.462], [1.424, 7.306, 22.563], [7.109, 0.646, 19.84], [6.673, 8.426, 22.853], [3.468, 3.959, 16.246], [9.996, 6.794, 13.292], [2.068, 6.282, 19.698], [6.03, 3.315, 12.304], [2.754, 5.696, 17.496], [2.135, 3.435, 14.226], [8.939, 1.562, 17.786], [6.487, 4.717, 16.664], [8.757, 5.081, 14.984], [8.18, 10.482, 13.342], [9.585, 9.211, 18.343], [2.929, 2.208, 17.566], [3.553, 0.383, 14.97], [4.284, 0.371, 17.888], [8.46, 1.406, 9.425], [0.727, 2.605, 10.991], [8.984, 7.527, 16.236]]}, "run_times": ["melt and quench of 2 cells with the learned potential PET-MAD, 64 runs (161 atoms): 1,944 to 5,264 s each on 4 vCPUs (AMD EPYC, Intel Xeon).", "r²SCAN relaxation in VASP, 128 runs (161 atoms): 1,142 to 6,429 s each on 16 vCPUs (AMD EPYC, Intel Xeon).", "HSE06 single point in VASP, 4 runs (161 atoms): 1,401 to 2,580 s each on 16 vCPUs (AMD EPYC)."]}